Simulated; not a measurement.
{"series": "The residual resistivity of Ir (fcc) with N between the sites", "what_changes": "their number", "about": "These values are gathered from the members' own records, and the series may have further members that aren't given here. A pair of members is compared in the methods that have both. The methods disagree on it if two put it in opposite orders, each by more than any stated margin, and it's otherwise too close to tell if one is within that margin. Signs are counted likewise. A percentage is null where the mean size is within the margin. Agreement between methods doesn't show that they're right.", "quantities": [{"quantity": "the residual resistivity, in µΩ·cm", "methods_and_checks": ["The Kubo–Greenwood formula on plane-wave DFT in VASP, with our own extrapolation from an added scattering rate η to none, in three random supercells of about 200 sites, with their atoms at rest after relaxations by a learned potential and then PBEsol. That potential alone chose the place between the sites. The cells' scatter leaves a value unsure by several per cent or more, in all the methods alike, so close members' order is unsure. We didn't calculate whether a crystal would hold so much disorder. We compared about 680 of our results with about 3 defects for each 100 sites, in PBEsol, with the dilute limit by another method and program, which they needn't match exactly. In hosts with ample carriers, about 530 defects with no spin gave a median of 0.99 times that limit, with four fifths between 0.78 and 1.22 times, and all between 0.3 and 2.5. Another 70 weak scatterers, whose limit is under 5 µΩ·cm, gave 0.8 to 2.3 times, and 34 that were run with spin 0.2 to 1.9. In semimetals and other hosts with few carriers, 46 gave 0.1 to 3.3 times. That leaves out the cases that we call unresolved and ten whose guests lay in another place, and no larger amount was compared. The functionals share these errors, so their spread is no bound on them. This method narrowly passed its lab check on crystals. r²SCAN (or PBEsol, for three with moments) was off by a factor of 1.32 on average, where our limit for passing is 1.35, against the measured residual resistivities of 21 crystals with 2 to 26% of vacancies or solutes. It gave 0.6 to 1.3 times the measured value, but 3.5 times for one nitride whose perfect crystal is unstable. It put in the right order all ten pairs that differ only in amount, and whose measured values differ by over 20%. None had interstitials or exchanged atoms, and none was of NiAl, TiN, Ru, Mo, Rh or Ir."], "members": [{"member": "2.9 for each 100 of all its sites", "r²SCAN": 12.5, "PBEsol": 12.6, "LDA": 12.5}, {"member": "5.8 for each 100 of all its sites", "r²SCAN": 24.2, "PBEsol": 24.2, "LDA": 23.9}, {"member": "12.0 for each 100 of all its sites", "r²SCAN": 47.7, "PBEsol": 46.7, "LDA": 46.2}], "agreement": {"margin": 2.0, "all methods": {"on_each_member's_sign": {"agree": 3, "disagree": 0}, "on_each_pair's_order": {"agree": 3, "disagree": 0}}, "PBEsol against r²SCAN": {"on_each_member's_sign": {"agree": 3, "disagree": 0}, "on_each_pair's_order": {"agree": 3, "disagree": 0}, "mean_difference": -0.3, "mean_absolute_difference_as_percent_of_the_mean_size": 1.3, "mean_absolute_difference_in_changes_between_members_as_percent_of_their_mean_size": 3.1}, "LDA against r²SCAN": {"on_each_member's_sign": {"agree": 3, "disagree": 0}, "on_each_pair's_order": {"agree": 3, "disagree": 0}, "mean_difference": -0.6, "mean_absolute_difference_as_percent_of_the_mean_size": 2.1, "mean_absolute_difference_in_changes_between_members_as_percent_of_their_mean_size": 4.3}}}]}